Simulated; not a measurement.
{"material": "amorphous Zr₅₆Ti₁₉Ta₁₅Al₁₀ oxide", "family": "amorphous high-κ oxides", "design": {"base": "Zr", "second": "Ti", "second_percent": 19, "third": "Ta", "third_percent": 15, "fourth": "Al", "fourth_percent": 10, "nitrogen": 0}, "nominal_atomic_percent": {"Al": 3.31, "O": 66.94, "Ta": 4.96, "Ti": 6.28, "Zr": 18.51}, "method": "One cell of this glass, which learned potentials quenched from the melt and DFT then relaxed. One cell's values scatter about the glass's. Springs kept the hot anions from pairing. So fast a quench leaves more disorder than a real glass has, and the composition may really crystallise or unmix. VASP then calculated the cells in r²SCAN+rVV10 at one k-point, without spin. A cell counts as relaxed if no force is over 0.15 eV/Å. A learned potential proposes how the ions follow a strain or a field, and directions in which it slides are pinned. That can leave one cell's modulus a fifth too high. The moduli are Voigt's averages, an upper bound. Neighbours are counted within 1.32 times the cation's usual distance to its three nearest anions, and their means are over the cations. The mean bond length averages each kind of bond's median. The formation energy is from the elements' crystals and molecules, whose runs had their own cutoff and k-meshes, with no correction. The electrons' responses are plain r²SCAN's. The spectrum is of independent electrons on a finer mesh, with the empty bands raised by HSE06's shift. Tauc's line is fitted where α is 30,000 to 200,000 per cm, and no gap is given where it ends well below the cells' lowest transitions. The index is at 633 nm, from ε∞ in a finite field, with that spectrum's dispersion.", "check_against_measurements": {"summary": "Against measurements on dense films and bulk glasses of oxides and oxynitrides, this method's mean error, and its root-mean-square error in a change, were: density 1% low and 5% (45 cases); Young's modulus 18% low and 21% (29 cases); index 1% high and 3% (34 cases); dielectric constant κ 3% low and 37% (76 cases); Tauc gap 13% low and 23% (31 cases, and 1 with no value). Over amorphous materials of all sorts, they were 1% high and 2% for 50 bond lengths, and 1% high and 13% for 53 coordination numbers. No formation energy or thermal conductivity was compared.", "properties": {"density": {"bar": "met", "least_change_taken_as_resolved": "12%"}, "Young's modulus": {"bar": "missed, with an error in a change of 21% (23% among films), against a bar of 11% and 64% for predicting no change", "least_change_taken_as_resolved": "26%"}, "refractive index": {"bar": "missed, with an error in a change of 4.1% among films, against a bar of 3.5% and 19% for predicting no change", "least_change_taken_as_resolved": "7%"}, "dielectric constant κ": {"bar": "missed, with an error in a change of 37% (45% among films), against a bar of 15% and 90% for predicting no change", "least_change_taken_as_resolved": "57%"}, "Tauc gap": {"bar": "missed, with an error in a change of 23%, against a bar of 9% and 39% for predicting no change", "least_change_taken_as_resolved": "26%"}, "mean bond length": {"bar": "missed, with an error in a change of 2.7% among films, against a bar of 2% and 22% for predicting no change", "least_change_taken_as_resolved": "4%"}, "mean coordination number": {"bar": "missed, with an error in a change of 13% (15% among films), against a bar of 10% and 69% for predicting no change", "least_change_taken_as_resolved": "17%"}}}, "known_limit": "In the comparison with measurements, five of nine films with much La or Zr had a calculated κ of 1.6 to 1.8 times the measured one, though two of LaLuO₃ had a third too little. So a rise in κ that comes from adding either may not be real.", "atoms_in_the_cell": {"Al": 3, "O": 65, "Ta": 5, "Ti": 6, "Zr": 18}, "density_g_per_cm3": 5.488, "youngs_modulus_gpa": 124.496, "mean_coordination": 6.031, "mean_bond_length_angstrom": 2.064, "formation_energy_ev_per_atom": -3.453, "static_dielectric_constant": 20.816, "refractive_index": 2.171, "tauc_gap_ev": 4.461, "bulk_modulus_gpa": 110.863, "shear_modulus_gpa": 47.415, "electronic_dielectric_constant": 4.533, "hse06_gap_between_levels_at_gamma_ev": 4.654, "failures": [], "structure_from_the_learned_potential": {"cubic_cell_side_angstrom": 10.624, "positions_angstrom": {"Al": [[10.54, 7.977, 9.744], [10.591, 2.155, 4.174], [3.294, 1.814, 9.392]], "O": [[0.379, 8.94, 0.612], [1.539, 8.577, 9.177], [4.984, 5.161, 7.327], [7.624, 10.622, 4.906], [8.123, 7.734, 0.252], [8.956, 8.338, 5.63], [0.58, 0.708, 3.447], [1.025, 8.061, 6.408], [3.579, 1.656, 0.567], [7.504, 7.651, 3.628], [3.389, 7.653, 6.335], [10.54, 3.977, 7.489], [5.99, 4.963, 3.475], [4.374, 2.916, 8.366], [6.537, 2.87, 1.936], [3.852, 5.892, 4.4], [8.886, 9.552, 2.472], [9.874, 1.693, 9.232], [10.49, 6.102, 5.385], [0.35, 7.948, 3.658], [5.542, 8.2, 1.634], [6.065, 6.7, 5.562], [3.322, 8.052, 3.275], [1.092, 3.36, 1.256], [9.299, 4.148, 0.575], [5.893, 0.096, 1.672], [7.096, 2.93, 4.497], [2.28, 6.394, 0.479], [9.518, 9.34, 8.953], [4.369, 9.193, 8.101], [4.756, 6.832, 9.392], [7.026, 3.426, 6.97], [9.567, 5.833, 2.523], [1.934, 2.923, 8.898], [3.645, 3.568, 2.554], [2.856, 10.347, 5.766], [2.272, 2.248, 6.499], [0.854, 0.919, 0.671], [3.84, 0.995, 3.44], [8.515, 0.659, 0.572], [6.911, 9.971, 9.756], [2.24, 0.376, 8.932], [9.826, 2.034, 5.76], [2.031, 5.641, 8.227], [2.273, 10.214, 1.973], [10.3, 6.379, 10.535], [0.345, 10.432, 7.081], [7.096, 2.318, 9.608], [9.49, 2.698, 2.87], [3.557, 9.104, 0.345], [2.0, 5.111, 5.81], [10.067, 7.096, 8.094], [1.661, 5.573, 3.178], [7.778, 0.534, 7.67], [5.135, 3.786, 0.024], [4.543, 6.012, 1.711], [7.47, 5.456, 9.142], [5.5, 0.895, 6.524], [1.58, 2.913, 3.972], [4.213, 3.489, 5.384], [5.461, 9.092, 4.176], [6.532, 8.813, 6.967], [8.221, 5.243, 4.655], [4.849, 0.781, 9.313], [7.115, 5.349, 1.378]], "Ta": [[3.942, 7.219, 0.355], [0.474, 5.689, 7.194], [9.213, 6.809, 4.152], [5.879, 10.4, 8.094], [8.352, 5.867, 0.081]], "Ti": [[2.823, 4.328, 4.083], [7.073, 8.969, 5.111], [8.602, 0.276, 9.322], [5.201, 4.269, 1.777], [1.873, 9.958, 10.558], [10.062, 8.814, 7.036]], "Zr": [[7.797, 1.742, 5.909], [2.395, 9.346, 7.386], [6.174, 3.888, 8.773], [5.842, 1.667, 0.412], [7.383, 9.329, 1.231], [7.985, 4.09, 2.906], [6.069, 4.58, 5.504], [3.832, 1.353, 5.424], [4.217, 9.765, 2.494], [5.317, 7.024, 3.481], [0.742, 5.318, 1.366], [9.934, 2.231, 0.667], [0.607, 1.923, 7.651], [3.057, 4.065, 7.381], [2.081, 7.094, 4.67], [5.048, 7.291, 7.29], [0.208, 9.604, 2.536], [2.25, 1.772, 2.161]]}}, "structure_relaxed_by_dft": {"cubic_cell_side_angstrom": 10.617, "positions_angstrom": {"Al": [[10.524, 7.979, 9.742], [10.582, 2.161, 4.177], [3.297, 1.815, 9.389]], "O": [[0.378, 8.939, 0.612], [1.517, 8.583, 9.158], [4.981, 5.156, 7.32], [7.631, 10.608, 4.908], [8.11, 7.733, 0.252], [8.951, 8.316, 5.617], [0.589, 0.724, 3.444], [1.013, 8.038, 6.408], [3.587, 1.66, 0.57], [7.486, 7.643, 3.612], [3.389, 7.645, 6.329], [10.522, 3.979, 7.491], [5.975, 4.94, 3.46], [4.378, 2.913, 8.36], [6.535, 2.853, 1.928], [3.853, 5.881, 4.401], [8.887, 9.544, 2.483], [9.883, 1.681, 9.24], [10.48, 6.082, 5.366], [0.346, 7.941, 3.655], [5.524, 8.183, 1.617], [6.061, 6.696, 5.548], [3.314, 8.044, 3.272], [1.081, 3.359, 1.261], [9.271, 4.132, 0.562], [5.885, 0.086, 1.683], [7.094, 2.924, 4.488], [2.283, 6.42, 0.492], [9.504, 9.341, 8.958], [4.372, 9.172, 8.101], [4.774, 6.824, 9.391], [7.019, 3.419, 6.961], [9.558, 5.837, 2.498], [1.935, 2.926, 8.895], [3.639, 3.562, 2.556], [2.845, 10.344, 5.77], [2.268, 2.251, 6.498], [0.86, 0.916, 0.666], [3.823, 0.993, 3.443], [8.494, 0.659, 0.583], [6.899, 9.985, 9.764], [2.241, 0.377, 8.927], [9.821, 2.03, 5.763], [2.024, 5.64, 8.237], [2.261, 10.205, 1.97], [10.294, 6.377, 10.526], [0.338, 10.42, 7.076], [7.109, 2.299, 9.581], [9.482, 2.691, 2.871], [3.555, 9.11, 0.332], [2.004, 5.12, 5.82], [10.048, 7.101, 8.093], [1.659, 5.567, 3.184], [7.781, 0.514, 7.658], [5.155, 3.764, 0.019], [4.531, 5.989, 1.71], [7.475, 5.456, 9.124], [5.5, 0.898, 6.522], [1.573, 2.924, 3.981], [4.209, 3.483, 5.375], [5.453, 9.091, 4.169], [6.535, 8.807, 6.955], [8.201, 5.244, 4.639], [4.84, 0.783, 9.294], [7.102, 5.337, 1.373]], "Ta": [[3.963, 7.231, 0.361], [0.472, 5.693, 7.189], [9.212, 6.806, 4.141], [5.876, 10.392, 8.086], [8.348, 5.864, 0.079]], "Ti": [[2.83, 4.32, 4.084], [7.068, 8.956, 5.098], [8.597, 0.297, 9.317], [5.197, 4.257, 1.768], [1.87, 9.963, 10.55], [10.043, 8.817, 7.038]], "Zr": [[7.787, 1.741, 5.905], [2.397, 9.317, 7.377], [6.176, 3.889, 8.76], [5.862, 1.644, 0.403], [7.384, 9.328, 1.234], [7.971, 4.082, 2.894], [6.071, 4.579, 5.489], [3.829, 1.359, 5.424], [4.203, 9.761, 2.497], [5.309, 7.015, 3.471], [0.763, 5.331, 1.366], [9.928, 2.232, 0.686], [0.607, 1.928, 7.648], [3.057, 4.069, 7.388], [2.08, 7.081, 4.67], [5.054, 7.284, 7.285], [0.216, 9.603, 2.542], [2.253, 1.782, 2.161]]}}, "run_times": ["melt and quench on the learned potential PET-MAD-S 1.6 (with VASP's single points, to correct its pressure), 6 runs (97 to 100 atoms): 5,892 to 11,928 s each on 4 vCPUs (AMD EPYC).", "r²SCAN+rVV10 relaxation in VASP, 6 runs (97 to 100 atoms): 282 to 2,543 s each on 16 vCPUs (AMD EPYC, Intel Xeon).", "r²SCAN response to a field in VASP, 4 runs (97 to 99 atoms): 919 to 2,209 s each on 16 vCPUs (AMD EPYC, Intel Xeon).", "r²SCAN+rVV10 force constants in VASP, 4 runs (97 to 99 atoms): 723 to 1,482 s each on 16 vCPUs (AMD EPYC).", "r²SCAN+rVV10 elastic constants in VASP, 6 runs (97 to 100 atoms): 777 to 1,385 s each on 16 vCPUs (AMD EPYC, Intel Xeon).", "HSE06 levels in VASP, 4 runs (97 to 99 atoms): 251 to 299 s each on 16 vCPUs (AMD EPYC).", "r²SCAN optical spectrum in VASP, 4 runs (97 to 99 atoms): 650 to 1,247 s each on 16 vCPUs (AMD EPYC)."]}